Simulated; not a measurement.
{"formula": "CrO(OH)", "space_group": "R3m", "property": "magnetic ground state among collinear orders", "method": {"name": "r²SCAN+U+rVV10 (U = 1 eV on Cr)", "program": "dft", "known_error": "On oxides and halides with a U in our tests, it told rightly whether a magnet has a net moment or is an antiferromagnet in 158 of 184, missed measured ordered moments by 0.3 μB on average, and gave an order to 10 of 11 that really have none. Its competing phases and elements may have used one too. Put on one zero, their energies agreed within 0.13 meV per atom in nine of ten, but about one magnetic run in fifty ended in another state."}, "notes": ["The moments are spins alone, and a site's is that within a sphere whose radius is about 0.4 of its atom's shortest bond.", "A real form can lie above another if it is made at high pressure or temperature. DFT can also misrank two forms, as r²SCAN puts rutile above anatase, and hcp Co above bcc.", "In our tests on oxides, the gap in r²SCAN with a U missed measured ones by 0.5 eV on average, and was about as often too wide as too narrow.", "The nearest spins form triangles, whose three spins can't all be opposed. So a non-collinear order, which this search leaves out, may be lower."], "caution": "Some of these results are doubtful; see the notes after them.", "values": {"magnetic_order": "antiferromagnetic", "kind_of_order_is_decided_in_this_method": true, "net_moment_μB_per_formula_unit": 0.0, "site_moments_μB": {"Cr": [2.42, -2.42]}, "list_of_orders": [{"order": "spins opposed in none of the Cr–Cr pairs at 2.99 Å, all at 4.79 Å and none at 5.19 Å", "energy_meV_per_magnetic_atom": -1.5}, {"order": "spins opposed in 1/3 of the Cr–Cr pairs at 2.99 Å, 1/6 at 4.79 Å and 2/3 at 5.19 Å", "energy_meV_per_magnetic_atom": -0.5}, {"order": "spins opposed in 2/3 of the Cr–Cr pairs at 2.99 Å, 1/3 at 4.79 Å and 1/3 at 5.19 Å", "energy_meV_per_magnetic_atom": -0.1}, {"order": "parallel spins", "energy_meV_per_magnetic_atom": 0}, {"order": "the ground state's order (spins opposed in 2/3 of the Cr–Cr pairs at 2.99 Å, 1/3 at 4.79 Å and 2/3 at 5.19 Å)", "energy_meV_per_magnetic_atom": 0.7}]}, "structure": {"cell": {"a": 2.978, "c": 13.428}, "sites": [["Cr", "3a", 0, 0, 0], ["O", "3a", 0, 0, 0.4051], ["O", "3a", 0, 0, 0.5892], ["H", "3a", 0, 0, 0.5107]], "relaxed_in": "r²SCAN+U+rVV10 (U = 1 eV on Cr)", "starting_structure": "a measured one, of the deuterated compound, from the Crystallography Open Database"}, "ground_state": {"method": "r²SCAN+U+rVV10", "program": "dft", "energy_above_hull_meV_per_atom": 20}, "notes_on_the_results": {"notes": ["By their coarse meshes of k-points, the list's energies can be several meV off.", "The crystal lies 20 meV per atom above another structure of this formula, a measured one (COD 1008756) in space group Pmn2_1.", "Spins are opposed in 2/3 of the Cr–Cr pairs at 2.98 Å. The spins form alternating (101) layers, 2.5 Å apart.", "This is the lowest state found from eight collinear starts. The list's distances and energies, per Cr, are from rougher runs with fewer k-points, on the structure relaxed from parallel spins. With the two compared states relaxed and with the full k-points, this state lies 3.5 meV per Cr below parallel spins. The order that is lowest in the list has no final run to set against this one, so the pattern of the opposed spins is in doubt. The list leaves out further states, from 0.0 up.", "In its magnetic order, a distortion strains the crystal by up to 0.6%, which is averaged out in the structure that is given."]}}